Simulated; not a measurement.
{"formula": "CaNi2Zn2", "space_group": "I4/mmm", "property": "electric field gradients and quadrupole couplings", "method": {"name": "r²SCAN", "program": "our DFT code", "known_error": "In our tests on 74 crystals, 83 quadrupole couplings of various elements lay typically 10% from the measured ones, and within 25% four times in five, though small ones can be far off."}, "notes": ["The gradients are for atoms at rest. Vzz is the tensor's principal value of largest size. A coupling is the size of eQVzz/h, for the isotope's tabulated quadrupole moment Q (Stone, IAEA, INDC(NDS)-0833, 2021). A site's number counts its element's sites in the structure's order."], "caution": "Some of these results are doubtful; see the notes after them.", "values": {"sites": {"Ca": {"Vzz_1e21_V_per_m2": 0.86, "asymmetry": 0.0, "isotope": "43Ca", "quadrupole_coupling_size_MHz": 0.845, "highest_NQR_line_MHz": 0.181}, "Ni1": {"Vzz_1e21_V_per_m2": 1.02, "asymmetry": 0.0, "isotope": "61Ni", "quadrupole_coupling_size_MHz": 4.0, "highest_NQR_line_MHz": 2.0}, "Ni2": {"Vzz_1e21_V_per_m2": -4.08, "asymmetry": 0.0, "isotope": "61Ni", "quadrupole_coupling_size_MHz": 16.0, "highest_NQR_line_MHz": 8.0}, "Zn1": {"Vzz_1e21_V_per_m2": -7.76, "asymmetry": 0.87, "Vzz_axis": "at right angles to c", "isotope": "67Zn", "quadrupole_coupling_size_MHz": 22.9, "highest_NQR_line_MHz": 6.18}, "Zn2": {"Vzz_1e21_V_per_m2": -4.41, "asymmetry": 0.0, "Vzz_axis": "along c (towards a neighbouring Ni)", "isotope": "67Zn", "quadrupole_coupling_size_MHz": 13.0, "highest_NQR_line_MHz": 3.9}}}, "structure": {"cell": {"a": 4.021, "c": 20.066}, "sites": [["Ca", "4e", 0, 0, 0.1304], ["Ni", "4d", 0, 0.5, 0.25], ["Ni", "4e", 0, 0, 0.4356], ["Zn", "4c", 0, 0.5, 0], ["Zn", "4e", 0, 0, 0.3151]], "relaxed_in": "r²SCAN", "starting_structure": "a calculated one from the Alexandria database"}, "ground_state": {"method": "r²SCAN", "program": "our DFT code", "energy_above_hull_meV_per_atom": 68, "magnetic_order": "none"}, "notes_on_the_results": {"notes": ["The gradient at Ni1 and Ni2 is less sure than the known error says. In our repeats of gradients over 0.3 × 10²¹ V/m² that passed our other checks, our DFT code's and VASP's sizes differed by over a quarter at 17 of 48 sites of Ni and 12 of 44 of Ir, against 4% of all others.", "At Ca, Ni1 and Ni2, a coarser mesh of k-points may change the gradient by up to a quarter, or by 0.04 × 10²¹ V/m² where it is small.", "Where the asymmetry is near 1, Vzz's sign and axis say little."]}, "run_times": {"this_property": ["Our DFT code, r²SCAN single point with electric field gradients (10 atoms, 2,700 k-points): 20 s on 16 vCPUs (AMD EPYC).", "Our DFT code, r²SCAN single point with electric field gradients (10 atoms, 1,152 k-points): 46 s on 4 vCPUs (AMD EPYC).", "Together these used 8.4 vCPU-minutes."]}}